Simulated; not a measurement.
{"formula": "ZnAl2O4", "space_group": "Fd-3m", "property": "surface energy and band edges", "of": {"face": "(3 1 1)", "terminations": ["2 O (out of 3 O), with O at 0.24 Å beneath it as cut", "O (out of 3 O), with Al at 0.51 Å, 3 O at 1.03 Å and O at 1.29 Å beneath it as cut"]}, "method": {"name": "r²SCAN on a slab", "program": "dft"}, "notes": ["The cut shares one plane's atoms unevenly between the two sides, and a face that ends in a whole plane can have very different values.", "The cut breaks 14.8 Al–O (1.91 Å) and 5.5 Zn–O (1.95 Å) bonds per nm², for the two new faces together.", "The slab's two sides differ, so its energy and stress are their means, and any pair of numbers is in the order of the terminations.", "The slab is bare and stoichiometric. A learned potential (PET-OMat) chose its cut.", "The remaining notes are on the crystal's structure and ground state.", "The gap in r²SCAN is typically 20 to 30% too narrow, by our tests."], "caution": "Some of these results are doubtful; see the notes after them.", "structure": {"origin_choice": 2, "cell": {"a": 8.079}, "sites": [["Zn", "8a", 0.125, 0.125, 0.125], ["Al", "16d", 0.5, 0.5, 0.5], ["O", "32e", 0.2641, 0.2641, 0.2641]], "relaxed_in": "r²SCAN", "starting_structure": "a measured one from the Crystallography Open Database", "slab": {"atoms": 112, "thickness_A": 19.5, "surface_cell": {"a": 5.71, "b": 9.89, "gamma": 106.8}}}, "values": {"mean_surface_energy_J_per_m2": null, "ionisation_energy_eV": null, "electron_affinity_eV": null}, "ground_state": {"method": "r²SCAN", "program": "dft", "energy_above_hull_meV_per_atom": 0, "magnetic_order": "none"}, "notes_on_the_results": {"notes": ["As cut, the slab has an electric field inside, from a polar cut or from charge that passes between its sides, and it wasn't relaxed. Another termination of this face needn't have one. Such a field tilts a slab's levels, and makes its energy depend on its thickness. So its figures are unreliable, and none is given as a value."], "on_the_method": {"known_error": "None applies, since it gives no value."}}, "run_times": {"this_property": ["The learned potential PET-OMat, screening and relaxations of candidate slabs, 4 runs (at most 128 atoms): from 46 s (1 face) to 5.2 min (7 faces) on 16 vCPUs, summing to 16 min.", "r²SCAN relaxation in a fixed cell, 6 runs (cell with vacuum): from 3.5 min (84 atoms, 4 k-points, 6 steps) to 26 min (112 atoms, 4 k-points, 18 steps) on 16 vCPUs, summing to 55 min.", "r²SCAN single point, 13 runs (cell with vacuum): from 15 s (84 atoms, 4 k-points) to 10 min (112 atoms, 60 k-points) on 16 vCPUs, summing to 50 min.", "r²SCAN single point, 7 runs: from 8 s (14 atoms, 108 k-points) to 2.5 min (14 atoms, 1,610 k-points) on 4 vCPUs, summing to 6.0 min.", "r²SCAN single point with band energies, 3 runs (cell with vacuum): from 5.6 min (140 atoms, 15 k-points, bands at 18 k-points) to 11 min (168 atoms, 6 k-points, bands at 17 k-points) on 16 vCPUs, summing to 22 min.", "r²SCAN single point with band energies (14 atoms, 4×4×4 k-mesh, bands at 1 k-point): 3 s on 4 vCPUs (Intel Xeon).", "HSE06 single point, 3 runs: from 10 s (14 atoms, 4×4×4 k-mesh) to 47 min (84 atoms, 6 k-points, cell with vacuum) on 16 vCPUs, summing to 56 min.", "HSE06 single point (112 atoms, 4 k-points, cell with vacuum): 22 min on 32 vCPUs (AMD EPYC).", "Together these used 65 vCPU-hours.", "These runs were for 5 cuts of its faces together."]}}